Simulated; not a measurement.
{"formula": "KFeScS3", "space_group": "P2_1/m", "property": "relaxed structure and formation energy", "method": {"name": "r²SCAN", "program": "dft", "known_error": "On compounds other than oxides and halides in our tests, it missed measured formation enthalpies by 0.06 eV per atom and volumes by 1.6% on average. Its competing phases and elements may have used any of our builds. Put on one zero, their energies agreed within 0.13 meV per atom in nine of ten, but about one magnetic run in fifty ended in another state."}, "notes": ["A learned potential took the relaxation's first steps, and DFT finished it. No distortion of lower symmetry was looked for, except any that an order of spins or orbitals brings, so the crystal may be unstable against one.", "The hull is built from a list of measured and predicted phases of these elements, in the same method. Most of those were relaxed by a learned potential and then loosely by DFT, which in a few left the potential's cell as it was.", "In our tests the cohesive energies of 22 transition metals missed by 0.4 eV per atom on average, and a compound carries its elements' errors in proportion.", "A label such as S1 counts that element's sites, in the structure's order.", "Our list of phases has no other structure of this formula, so none was compared.", "Its gap is called direct or indirect in the zone of the magnetic cell, which is 4 times as large as the crystal's primitive cell and folds its bands.", "r²SCAN's large moments can open a gap in a chalcogenide or pnictide of Fe, Co or Ni that is really a metal, as FeSe is, though a real gap may also be over twice as wide.", "r²SCAN can choose the wrong magnetic order, or give one to a crystal that really has none.", "r²SCAN puts the magnetic metals Cr, Fe and Co too low in energy beside many of their compounds, so this crystal's energy above the hull may be too high."], "values": {"formation_energy_eV_per_atom": -1.538, "energy_above_hull_meV_per_atom": 11, "cohesive_energy_eV_per_atom": 4.61, "band_gap_eV": 0.17, "gap_is_direct": false, "least_direct_gap_eV": 0.22, "density_g_per_cm3": 2.81, "volume_Å3_per_atom": 23.25, "magnetic_order": "antiferromagnetic", "kind_of_order_is_decided_in_this_method": true, "net_moment_μB_per_formula_unit": 0.0, "dimensions_of_bonding": 3, "is_polar": false, "nearest_neighbours_Å": {"Fe–S": 2.28, "Sc–S": 2.53, "K–S": 3.16}, "neighbours": {"K": "7 S at 3.16 to 3.40 Å", "Fe": "4 S (1 at 2.28, 1 at 2.33 and 2 at 2.34 Å), 2 Fe at 2.60 Å and 2 Sc at 3.29 Å [FeS₄ tetrahedron]", "Sc": "6 S at 2.53 to 2.75 Å and 2 Fe at 3.29 Å [ScS₆ octahedron, angles 86 to 95°]", "S1": "1 Fe at 2.28 Å, 2 Sc at 2.62 Å and 3 K (1 at 3.26 and 2 at 3.28 Å)", "S2": "3 Sc (1 at 2.53 and 2 at 2.57 Å) and 2 K at 3.16 Å", "S3": "3 Fe (1 at 2.33 and 2 at 2.34 Å), 1 Sc at 2.75 Å and 2 K at 3.40 Å"}, "shortest_distances_of_other_pairs_Å": {"Sc–Sc": 3.63, "K–K": 3.78, "K–Fe": 3.81}, "lowest_mixture_of_other_formulas": [{"formula": "KFe2S3", "space_group": "Cmcm", "share_of_atoms": 0.4, "formation_energy_eV_per_atom": -0.91, "structure_is_from": "the Materials Project"}, {"formula": "KSc3S5", "space_group": "Pnma", "share_of_atoms": 0.3, "formation_energy_eV_per_atom": -2.144, "structure_is_by_analogy": true}, {"formula": "KScS2", "space_group": "R-3m", "share_of_atoms": 0.267, "formation_energy_eV_per_atom": -2.033}, {"formula": "Fe", "share_of_atoms": 0.033}], "energy_above_that_mixture_meV_per_atom": 11}, "structure": {"cell": {"a": 8.576, "b": 3.778, "c": 9.13, "beta": 109.43}, "sites": [["K", "2e", 0.2074, 0.25, 0.2315], ["Fe", "2e", 0.0755, 0.25, 0.5951], ["Sc", "2e", 0.6632, 0.25, 0.1397], ["S", "2e", 0.1239, 0.25, 0.8557], ["S", "2e", 0.5353, 0.25, 0.847], ["S", "2e", 0.7923, 0.25, 0.4592]], "relaxed_in": "r²SCAN", "before_relaxation": {"source": "a calculated one from the Open Quantum Materials Database", "space_group": "P2_1/m", "cell": {"a": 8.579, "b": 3.767, "c": 9.19, "beta": 110.1}, "sites": [["K", "2e", 0.2095, 0.25, 0.2337], ["Fe", "2e", 0.0771, 0.25, 0.5951], ["Sc", "2e", 0.6634, 0.25, 0.142], ["S", "2e", 0.1225, 0.25, 0.8529], ["S", "2e", 0.5365, 0.25, 0.8487], ["S", "2e", 0.7904, 0.25, 0.4583]]}}, "notes_on_the_results": {"notes": ["Through its 4 S, Fe shares edges with 2 Fe and 2 Sc, and corners with 2 Fe (Fe–S–Fe 108°) and 1 Sc. Through its 6 S, Sc shares edges with 2 Fe and 4 Sc, and a corner with 1 Fe. That count leaves out K.", "The formation energy is relative to bcc K, ferromagnetic bcc Fe, hcp Sc (ferromagnetic in r²SCAN, unlike the real metal; the moments lower that metal by about 40 meV per Sc atom) and orthorhombic S₈.", "In its magnetic order, a distortion strains the crystal by up to 0.6% and shifts atoms by up to 0.08 Å, which is averaged out in the structure that is given. Before that averaging, half of Fe has 4 S (1 at 2.27, 2 at 2.31 and 1 at 2.35 Å) and half has 4 S (1 at 2.28 and 3 at 2.35 Å)."]}, "run_times": {"relaxation_and_ground_state": ["The learned potential PET-OMat, first guess at the structure, which DFT may not use (12 atoms): 7 s on 4 vCPUs (Intel Xeon).", "r²SCAN single point, 2 runs (12 atoms): 13 s (120 k-points, light settings) and 26 s (36 k-points, spin-polarised) on 4 vCPUs (Intel Xeon).", "r²SCAN single point, 22 runs (spin-polarised): from 8 s (12 atoms, 120 k-points, light settings) to 92 s (48 atoms, 32 k-points, light settings) on 16 vCPUs, summing to 12 min.", "r²SCAN relaxation, 7 runs: from 22 s (12 atoms, 144 k-points, 8 steps) to 3.9 min (48 atoms, 3×3×3 k-mesh, spin-polarised, 9 steps) on 16 vCPUs (Intel Xeon), summing to 11 min.", "r²SCAN single point with band energies, 2 runs (48 atoms, 48 k-points, spin-polarised): 2.1 min (bands at 107 k-points) and 2.7 min (bands at 36 k-points) on 16 vCPUs.", "Together these used 7.4 vCPU-hours."]}}